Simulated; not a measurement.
{"formula": "ScMg5In6", "space_group": "Immm", "property": "electric field gradients and quadrupole couplings", "method": {"name": "r²SCAN", "program": "dft", "known_error": "In our tests on 74 crystals, 83 quadrupole couplings of various elements lay typically 10% from the measured ones, and within 25% four times in five, though small ones can be far off."}, "notes": ["The gradients are for atoms at rest. Vzz is the tensor's principal value of largest size. A coupling is the size of eQVzz/h, for the isotope's tabulated quadrupole moment Q (Stone, IAEA, INDC(NDS)-0833, 2021). A site's number counts its element's sites in the structure's order.", "Spin–orbit coupling is left out, which can move the gradients at and beside In. In our tests it moved some heavy elements' by next to nothing, and Bi's in Bi₂Se₃ by over half."], "caution": "Some of these results are doubtful; see the notes after them.", "structure": {"cell": {"a": 4.527, "b": 8.692, "c": 13.672}, "sites": [["Sc", "2a", 0, 0, 0], ["Mg", "2d", 0.5, 0, 0.5], ["Mg", "4i", 0, 0, 0.3346], ["Mg", "4j", 0.5, 0, 0.1702], ["In", "4h", 0, 0.2541, 0.5], ["In", "8l", 0, 0.2471, 0.1671]], "relaxed_in": "r²SCAN", "starting_structure": "a calculated one from the Alexandria database"}, "values": {"sites": {"Sc": {"Vzz_1e21_V_per_m2": -0.46, "asymmetry": 0.33, "isotope": "45Sc", "quadrupole_coupling_size_MHz": 2.47, "highest_NQR_line_MHz": 0.523}, "Mg1": {"Vzz_1e21_V_per_m2": 0.31, "asymmetry": 0.52, "isotope": "25Mg", "quadrupole_coupling_size_MHz": 1.5, "highest_NQR_line_MHz": 0.428}, "Mg2": {"Vzz_1e21_V_per_m2": 0.19, "asymmetry": 0.48, "isotope": "25Mg", "quadrupole_coupling_size_MHz": 0.895, "highest_NQR_line_MHz": 0.258}, "Mg3": {"Vzz_1e21_V_per_m2": 0.45, "asymmetry": 0.05, "isotope": "25Mg", "quadrupole_coupling_size_MHz": 2.14, "highest_NQR_line_MHz": 0.642}, "In1": {"Vzz_1e21_V_per_m2": 8.28, "asymmetry": 0.93, "Vzz_axis": "along c", "isotope": "115In", "quadrupole_coupling_size_MHz": 155, "highest_NQR_line_MHz": 23.8}, "In2": {"Vzz_1e21_V_per_m2": -8.33, "asymmetry": 0.02, "Vzz_axis": "at 53° to its shortest bond (to Mg)", "isotope": "115In", "quadrupole_coupling_size_MHz": 155, "highest_NQR_line_MHz": 25.9}}}, "ground_state": {"method": "r²SCAN", "program": "dft", "energy_above_hull_meV_per_atom": 21, "magnetic_order": "none"}, "notes_on_the_results": {"notes": ["By Löwdin's projections, In1's p orbital along the axis of Vzz holds 0.77 electrons, and the two across it 0.97 each on average; In2's p orbital along the axis of Vzz holds 1.09 electrons, and the two across it 0.86 each on average. These counts move charge from anions to cations, so they compare only between sites with like neighbours, and to about 0.03 electron. In our tests such counts followed large changes of a gradient, but not always those of about 10%.", "At Sc, Mg1, Mg2 and Mg3, a coarser mesh of k-points may change the gradient by up to a quarter, or by 0.04 × 10²¹ V/m² where it is small.", "Where the asymmetry is near 1, Vzz's sign and axis say little."]}, "run_times": {"this_property": ["r²SCAN single point with electric field gradients (12 atoms, 675 k-points): 14 s on 16 vCPUs (AMD EPYC).", "r²SCAN single point with electric field gradients (12 atoms, 324 k-points): 20 s on 4 vCPUs (AMD EPYC).", "r²SCAN single point (12 atoms, 324 k-points): 29 s on 4 vCPUs (AMD EPYC).", "Together these used 7.0 vCPU-minutes."]}}